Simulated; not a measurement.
{"formula": "MgZn2", "space_group": "P6_3/mmc", "property": "thermal expansion", "method": {"name": "the quasi-harmonic approximation to first order (Grüneisen's relation), by finite displacements in r²SCAN", "program": "The DFT code for the forces and stresses, with our own scripts for the phonons and their sums", "known_error": "In our test of r²SCAN on 24 metals, mostly elements, the mean coefficient near 300 K was typically 10% from the measured one, and nine in ten were within 27%, while along an axis r²SCAN and PBEsol differed by up to 7 × 10⁻⁶/K in seven metals, and by 17 in a layered one."}, "notes": ["The phonons are frozen waves at 2 special wavevectors, in supercells of up to 24 atoms, with the crystal pulled and pushed by up to 0.8%.", "The modes and the stiffness are kept as at 0 K, so above 300 K a real crystal's coefficient usually rises further than these do.", "The full quasi-harmonic approximation, which lets the crystal soften as it swells, is no surer than the first order. Here the full approximation takes each frequency as a straight line in the strain. In our test on seven cubic crystals, a fifth to a third of its rise over the first-order value came from that simplification.", "In our test, a finer set of wavevectors typically moved the Grüneisen parameter of a group of modes by under 0.1, but by up to 0.4, and its mean frequency by up to 6%.", "The listed modes are at the volume of 0 K, and their Grüneisen parameters are for pressure from all sides. A single mode's is less sure than a group's, above all at a low frequency.", "In a metal the axes are much less sure than their mean.", "Left out are defects, melting and other changes of phase, and any anharmonicity beyond the modes' shift with strain.", "A mean coefficient is over the directions, and at one temperature unless a range is named. The bulk moduli are Reuss's bound. Those at 0 and 300 K are the static lattice's at those temperatures' volumes, so they have only the softening that comes from swelling. The modes are grouped by frequency, and their Grüneisen parameters are weighted by heat capacity. Those, the thermal pressures and any compliances are at the volume of 0 K with zero-point motion, and the mean coefficient is the thermal pressure over three times the modulus there."], "caution": "Some of these results are doubtful; see the notes after them.", "structure": {"cell": {"a": 5.131, "c": 8.426}, "sites": [["Mg", "4f", "1/3", "2/3", 0.0625], ["Zn", "2a", 0, 0, 0], ["Zn", "6h", 0.8307, 0.6614, 0.25]], "relaxed_in": "r²SCAN", "starting_structure": "a calculated one from the Materials Project"}, "values": {"mean_linear_expansion_at_300_K_1e-6_per_K": 21, "expansion_by_axis_at_300_K_1e-6_per_K": {"a": 21, "b": 21, "c": 20}, "thermal_pressure_by_axis_at_300_K_MPa_per_K": {"a": 4.6, "b": 4.6, "c": 4.6}, "compliances_at_0_K_per_TPa": {"S11 + S12": 5.8, "S13": -1.16, "S33": 6.76}, "mean_linear_expansion_by_temperature_1e-6_per_K": {"100 K": 14.6, "200 K": 19.7, "300 K": 21, "400 K": 22, "500 K": 22, "700 K": 22, "1000 K": null, "1300 K": null}, "mean_linear_expansion_from_300_to_1000_K_1e-6_per_K": null, "fully_quasi_harmonic_expansion_at_300_K_1e-6_per_K": 24, "electrons_part_of_expansion_1e-6_per_K": 0.1, "mean_gruneisen_parameter_at_300_K": 1.87, "mean_frequency_by_third_of_the_modes_cm-1": {"lowest": 93, "middle": 152, "highest": 217}, "gruneisen_parameter_by_third_of_the_modes": {"lowest": 1.7, "middle": 2.1, "highest": 1.9}, "part_of_mean_expansion_by_third_of_the_modes_1e-6_per_K": {"lowest": 6.4, "middle": 7.8, "highest": 6.7}, "thermal_pressure_at_300_K_MPa_per_K": 4.6, "zero_point_swelling_percent_of_volume": 0.74, "volume_at_300_K_Å3_per_atom": 16.35, "density_at_300_K_g_per_cm3": 5.25, "static_bulk_modulus_GPa": 75, "bulk_modulus_at_0_K_GPa": 73, "bulk_modulus_at_300_K_GPa": 69, "heat_capacity_at_constant_pressure_at_300_K_J_per_K_mol_atoms": 24.7, "specific_heat_at_300_K_J_per_g_K": 0.478, "electrons_part_of_heat_capacity_J_per_K_mol_atoms": 0.1, "calculated_wavevectors": [{"at": "A", "percent_of_zone": 25.0, "modes_as_cm-1_and_gruneisen_parameter": [[49, 1.6], [49, 1.6], [49, 1.6], [49, 1.6], [86, 1.1], [86, 1.1], [94, 1.9], [94, 1.9], [99, 1.6], [99, 1.6], [99, 1.6], [99, 1.6], [131, 2.1], [131, 2.1], [131, 2.1], [131, 2.1], [161, 2.1], [161, 2.1], [161, 2.1], [161, 2.1], [167, 2.0], [167, 2.0], [183, 2.1], [183, 2.1], [183, 2.1], [183, 2.1], [191, 1.96], [191, 1.96], [224, 1.81], [224, 1.81], [224, 1.81], [224, 1.81], [226, 1.78], [226, 1.78], [258, 1.95], [258, 1.95]]}, {"at": "L", "percent_of_zone": 75.0, "modes_as_cm-1_and_gruneisen_parameter": [[75, 1.5], [75, 1.5], [89, 1.6], [89, 1.6], [97, 1.5], [97, 1.5], [99, 1.6], [99, 1.6], [106, 2.0], [106, 2.0], [122, 2.0], [122, 2.0], [127, 2.1], [127, 2.1], [142, 2.0], [142, 2.0], [150, 2.2], [150, 2.2], [156, 2.1], [156, 2.1], [163, 2.0], [163, 2.0], [165, 2.1], [165, 2.1], [185, 1.9], [185, 1.9], [204, 1.96], [204, 1.96], [213, 1.81], [213, 1.81], [229, 1.86], [229, 1.86], [234, 1.79], [234, 1.79], [237, 1.89], [237, 1.89]]}]}, "measured": ["The measured bulk modulus is 60.2 GPa, from the elastic constants, on a single crystal (quoted by Xie et al., arXiv:2303.07325, 2023).", "Measured: bulk modulus 59.4 GPa (C14).", "Measured: bulk modulus 60.2 GPa (single crystal, Hill average of measured single-crystal elastic constants).", "Measured on MgZn2 (η', distorted Ni2In (B8_2) type, P21/m): density 4.34 g/cm³ (density from lattice constants, precipitate in Al-Zn-Mg alloy, electron diffraction).", "Measured: heat capacity 74.6 J/(mol K) (298 K).", "Measured: heat capacity 74.1 J/(mol K), or 24.7 J/(K·mol of atoms) (298 K).", "Measured: heat capacity 75 J/(mol K) (290 to 373 K, mean over 17-100 C).", "Measured: volume 16.23 Å³/atom (diffraction)."], "ground_state": {"method": "r²SCAN", "program": "dft", "energy_above_hull_meV_per_atom": 0, "magnetic_order": "none"}, "notes_on_the_results": {"notes": ["The wavevectors were chosen by the learned potentials PET-OMAD and PET-MAD, which give 20.1 and 24.5 × 10⁻⁶/K for the mean coefficient at 300 K, on structures that the potentials relaxed and DFT didn't. In our tests such a set typically missed a denser one's mean coefficient by 1%, and one time in ten by 4%, and an axis by three times as much.", "By 1000 K its length along an axis has changed by over 1.7%, beyond which this first-order theory isn't trusted. At face value, and if the crystal stays solid, its mean coefficients in 10⁻⁶/K are 22.2 at 1000 K, 22.3 at 1300 K and an average of 21.9 from 300 to 1000 K, none of which is counted as a result.", "No mode at these wavevectors has a negative Grüneisen parameter.", "In DFT the crystal has no imaginary mode at the wavevectors that were calculated for these numbers, near the volume that zero-point motion gives it. The electrons are smeared by 0.25 eV, which can hide an instability that comes from states near the Fermi level. The crystal is stable throughout the zone in the learned potentials PET-OMAD, PET-MAD and PET-OMat, on structures that the potentials relaxed and DFT didn't.", "A separate calculation of its harmonic spectrum, by frozen waves, found no imaginary mode at its own wavevectors."]}, "run_times": {"this_property": ["The learned potential PET-OMAD, relaxation, and quasi-harmonic phonons in supercells (12-atom unit cell): 1.8 min on 4 vCPUs (AMD EPYC).", "The learned potential PET-MAD, relaxation, and quasi-harmonic phonons in supercells (12-atom unit cell): 2.3 min on 4 vCPUs (AMD EPYC).", "The learned potential PET-OMat, relaxation, and quasi-harmonic phonons in supercells (12-atom unit cell): 1.8 min on 4 vCPUs (AMD EPYC).", "r²SCAN single point, 14 runs (12 atoms, 405 k-points): 12 to 21 s each on 4 vCPUs (AMD EPYC), summing to 4.0 min.", "r²SCAN single point, 36 runs (24 atoms): from 16 s to 30 s (both of those: 96 k-points) on 16 vCPUs, summing to 14 min.", "Together these used 4.3 vCPU-hours."]}}